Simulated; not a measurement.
{"formula": "Cs2Cd3Te4", "space_group": "Ibam", "property": "the gap in a hybrid made for molecules, with unscreened exchange at long range", "method": {"name": "a long-range corrected hybrid, starting from the crystal as relaxed in r²SCAN+rVV10", "program": "dft", "settings": {"hybrid": "CAM-B3LYP"}, "run_in": "CAM-B3LYP", "as_run": ["The DFT code calculated the crystal as relaxed in r²SCAN+rVV10, with no atom moved, in CAM-B3LYP, which has 19% exact exchange at short range and 65% at long range, with parameters fitted to molecules."], "in_general": "CAM-B3LYP (Yanai et al., 2004) and LC-ωPBE (Vydrov and Scuseria, 2006) lack a crystal's screening. Spin–orbit coupling and zero-point motion are left out. Allowing for those, in our tests CAM-B3LYP's gaps were 1 to 3 eV too wide in semiconductors and main-group oxides, and LC-ωPBE's 4 to 5, reaching 5 and 7 with partly filled d shells. CAM-B3LYP was within about 1 eV in alkali halides and alkaline-earth fluorides. The DFT code gives the levels and the moments. Our own scripts find the band edges, taking levels between the k-mesh's points from a like hybrid of shorter range.", "caveats": ["Spin–orbit coupling, which is left out, may narrow this gap. In our tests on 257 tellurides, pooled over methods from PBE and r²SCAN to hybrids and G₀W₀, it took 0.2 eV off the gap in the median, and up to 0.6."]}, "notes": ["The DFT code calculated the crystal as relaxed in r²SCAN+rVV10, with no atom moved, in CAM-B3LYP, which has 19% exact exchange at short range and 65% at long range, with parameters fitted to molecules."], "values": {"band_gap_by_CAM-B3LYP_in_eV": 4.91}, "structure": {"cell": {"a": 6.716, "b": 13.124, "c": 15.493}, "sites": [["Cs", "8j", 0.2309, 0.3779, 0], ["Cd", "4a", 0, 0, 0.25], ["Cd", "8g", 0, 0.2719, 0.25], ["Te", "16k", 0.2267, 0.8699, 0.3595]], "relaxed_in": "r²SCAN+rVV10", "starting_structure": "a measured one from the Crystallography Open Database"}, "notes_on_the_results": {"notes": ["Band gap (CAM-B3LYP): 4.91 eV, direct, at Γ. Spin–orbit coupling, which is left out, may narrow this gap. In our tests on 257 tellurides, pooled over methods from PBE and r²SCAN to hybrids and G₀W₀, it took 0.2 eV off the gap in the median, and up to 0.6. r²SCAN+rVV10's own gap is 2.17 eV, and direct."]}, "run_times": {"this_calculation": ["CAM-B3LYP single point (18 atoms, 24 k-points): 2.9 min on 32 vCPUs (AMD EPYC).", "The DFT code, double-range-separated hybrid single point with band energies (18 atoms, 24 k-points, bands at 2 k-points): 7.4 min on 32 vCPUs (Intel Xeon).", "Together these used 5.5 vCPU-hours."]}}